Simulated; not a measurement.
{"formula": "Tl3La2NdTe6", "space_group": "C2/m", "property": "effective masses", "method": {"name": "r²SCAN+rVV10 without spin–orbit coupling or phonons, as the bare bands' conductivity masses, averaged over each edge's carriers at 300 K", "program": "Our DFT code and BoltzTraP2 26.3.1", "known_error": "We have no test with 4f electrons in the core, and in our tests against HSE06 with spin–orbit coupling, r²SCAN's mean masses were 8% off for the electrons of 12 semiconductors and 13% off for the holes of nine, which were mostly too light."}, "notes": ["A carrier's mass is the harmonic mean over directions.", "The distance to the next band is the least at one k-point, among the states within 0.1 eV of the edge.", "Spin–orbit coupling on its heavy atoms can change the masses markedly.", "Real 4f levels, which are left out, can lie within the gap, and then take the place of a band edge.", "Coordinates of k are in the reciprocal axes of the conventional cell.", "The remaining notes are on the crystal's structure and ground state.", "Nd is calculated as trivalent, with its 4f electrons held in the core, so their moment and levels are left out. Its PAW file is pslibrary's, regenerated with an added f projector that was set by agreement with VASP.", "Without spin–orbit coupling, a narrow gap in r²SCAN+rVV10 of a compound of Sb, Te, Hg or Tl can be too wide as well as too narrow.", "The ground state's values with spin–orbit coupling are our DFT code's without it, plus the changes that VASP finds in r²SCAN, since our DFT code can't add it with our PAW files that hold 4f electrons in the core."], "structure": {"cell": {"a": 7.964, "b": 13.793, "c": 8.476, "beta": 108.25}, "sites": [["Tl", "2a", 0, 0, 0], ["Tl", "4g", 0, 0.3325, 0], ["La", "4h", 0, 0.1665, 0.5], ["Nd", "2d", 0, 0.5, 0.5], ["Te", "4i", 0.2461, 0, 0.7257], ["Te", "8j", 0.2394, 0.3354, 0.7244]], "relaxed_in": "r²SCAN+rVV10", "starting_structure": "a calculated one from the Alexandria database"}, "values": {"electron_mass_mₑ": 0.71, "electron_masses_by_direction_mₑ": {"along a": 0.51, "along b": 0.56, "normal to the ab plane": 2.1}, "electron_density_of_states_mass_mₑ": 2.0, "effective_density_of_conduction_states_at_300_K_per_cm3": 7.3e+19, "conduction_bottom_at": "zone-boundary point k = (0.5, 0.5, −0.5)", "distance_to_the_next_conduction_band_eV": 0.11, "hole_mass_mₑ": 0.27, "hole_masses_by_direction_mₑ": {"normal to the ab plane": 0.24, "along a": 0.3, "along b": 0.3}, "hole_density_of_states_mass_mₑ": 0.26, "effective_density_of_valence_states_at_300_K_per_cm3": 3.4e+18, "valence_top_at": "zone-boundary point k = (0, 0, 0.5)", "distance_to_the_next_valence_band_eV": 0.85}, "ground_state": {"method": "r²SCAN+rVV10", "program": "our DFT code", "energy_above_hull_meV_per_atom": 0, "magnetic_order_without_4f_moments": "none"}, "run_times": {"this_property": ["Our DFT code, r²SCAN+rVV10 single point with band energies, 6 runs (12 atoms, 3×3×3 k-mesh): from 12 s (bands at 46 k-points) to 64 s (bands at 320 k-points) on 16 vCPUs (Intel Xeon), summing to 3.7 min.", "BoltzTraP2, band interpolation and Boltzmann transport (12 atoms, 4 bands, 601 irreducible k-points): 20 s on 4 vCPUs (Intel Xeon).", "Together these used 61 vCPU-minutes."]}}